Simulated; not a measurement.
{"formula": "La4Bi2O9", "space_group": "P1", "property": "point defect", "of": {"defect": "N on O's site", "site": ["O", "1a", 0.8241, 0.8332, 0.1748]}, "method": {"name": "r²SCAN supercell at one k-point, searched from several starting structures in PBEsol, relaxed in VASP, given its energies by single points in our DFT code, corrected for its size, and set against HSE06's band edges", "program": "VASP 6.6.1 for the supercells' structures, with our DFT code for their energies, our DFT code for the band edges and the permittivity, and pydefect 0.10.1 for the correction", "known_error": "Twenty-four acceptors' levels were 0.26 eV from measured ones on average, and mostly too deep; formation energies were 0.5 eV off for Schottky and Frenkel pairs, nearly all in halides, and a like calculation of neutral oxygen vacancies was 0.8 eV off. All those tests but the oxygen vacancies' had VASP's energies for the supercells, and not our DFT code's. The cells weren't relaxed again in our DFT code, which would usually change the energies only slightly. A capture's relaxation and emission peak are more sensitive to that."}, "notes": ["The remaining notes are on the crystal's structure and ground state.", "With spin–orbit coupling a gap in r²SCAN is usually too narrow, so it needn't be nearer the real one than the gap without."], "caution": "Some of these results are doubtful; see the notes after them.", "values": {"host_band_gap_eV": 3.61, "stable_charges": null, "transition_levels": [{"charges": "+3/+2", "above_valence_band_eV": null, "below_conduction_band_eV": null}, {"charges": "+2/+1", "above_valence_band_eV": null, "below_conduction_band_eV": null}, {"charges": "+1/-1", "above_valence_band_eV": null, "below_conduction_band_eV": null}], "formation_energy_with_fermi_level_at_valence_band_top_eV": {"+3": null, "+2": null, "+1": null, "0": 3.97, "-1": 5.14}, "formation_energy_with_fermi_level_in_mid_gap_eV": 3.34, "growth_for_these_energies": {"favours_the_defect": "most", "chemical_potentials_from_elements_at_0_K_eV": {"N": -1.03, "O": -2.32}, "in_equilibrium_with": ["the phases into which the crystal would decompose, in its place", "elemental Bi", "N₂ gas at 1000 K and 1 bar", "solid La₂O₃ from the Materials Project", "solid La₃Bi₅O₁₂ (structure by analogy)"]}, "unpaired_electrons": {"+3": null, "+2": null, "+1": 0, "-1": 0}, "capture_of_a_carrier": {"charge_before": 0, "captures": "electron", "zero_phonon_line_eV": 2.43, "relaxation_energy_eV": null, "mean_phonon_energy_meV": null, "huang_rhys_factor": null, "classical_barrier_to_nonradiative_capture_eV": null, "emission_peak_if_radiative_eV": null, "emission_width_at_300_K_eV": null}}, "structure": {"cell": {"a": 5.815, "b": 5.842, "c": 9.325, "alpha": 108.78, "beta": 93.94, "gamma": 92.45}, "sites": [["La", "1a", 0, 0, 0], ["La", "1a", 0.0092, 0.3597, 0.723], ["La", "1a", 0.0465, 0.6783, 0.3611], ["La", "1a", 0.5638, 0.4941, 0.0176], ["Bi", "1a", 0.4609, 0.8434, 0.7441], ["Bi", "1a", 0.6219, 0.0811, 0.3179], ["O", "1a", 0.1668, 0.598, 0.5796], ["O", "1a", 0.2702, 0.1703, 0.8591], ["O", "1a", 0.2928, 0.7077, 0.9003], ["O", "1a", 0.3832, 0.7468, 0.2599], ["O", "1a", 0.7608, 0.6578, 0.844], ["O", "1a", 0.7666, 0.1747, 0.8648], ["O", "1a", 0.8241, 0.8332, 0.1748], ["O", "1a", 0.837, 0.3302, 0.2028], ["O", "1a", 0.8519, 0.0498, 0.4926]], "relaxed_in": "r²SCAN", "starting_structure": "a calculated one from the Materials Project"}, "ground_state": {"method": "r²SCAN", "program": "our DFT code", "energy_above_hull_meV_per_atom": 96, "magnetic_order": "none"}, "notes_on_the_results": {"notes": ["Charges from +3 to −1 were calculated, in a supercell of 60 atoms whose images lie 10.6 Å apart. There, at one mean-value k-point, away from Γ, VASP relaxed 21 defect structures with PBEsol, and then, with r²SCAN, the best at each charge that the defect held. A relaxation stops, often at its first step in the second functional, once it is predicted to gain under 4 meV more in the first or 8 meV in the second, and that gain is counted. One that runs out of steps may have up to 50 meV left. The size correction (after Kumagai and Oba) uses a static permittivity of 11 to 25 by axis. Of three sites it is on the one that is lowest at a charge of −1, by 0.05 and 0.34 eV in PBEsol. Its other charges were started only there, and on another site its levels may differ. Of the nine sites that O has, only three were calculated.", "Aligned by the mean electrostatic potential, HSE06's valence-band top lies 0.43 eV below r²SCAN's, and its conduction-band bottom 0.29 eV above r²SCAN's, whose gap is 2.89 eV with the supercell's settings. These values leave out spin–orbit coupling, which narrows the ground state's gap by 0.13 eV. Unless it is said below, a deep level stays put while those edges move, so its depth changes by that edge's shift.", "The formation energies and levels are from single points in our DFT code with r²SCAN, at the same k-point, on the structures that VASP relaxed: the perfect cell's and the defect's at charges of +3, +2, +1, 0 and −1. The elements' energies are our DFT code's too, as the chemical potentials are. The structures, the spins, the orbitals that decide which states count and the relaxation that follows a capture are VASP's. So are r²SCAN's own gap and band edges above, and the energy by which the perfect crystal traps a carrier, which therefore compares only roughly with the energies here.", "At a charge of −1, it has 1 Bi at 2.08 Å and 3 La at 2.37 to 2.46 Å, where O had 1 Bi at 2.09 Å and 3 La at 2.41 to 2.51 Å. At a charge of +2, with one unpaired electron and 89% of the atoms' spin on one N and one O, it has 1 O at 1.32 Å, 1 Bi at 2.23 Å and 1 La at 2.58 Å, where O had 1 Bi at 2.09 Å and 3 La at 2.41 to 2.51 Å (of which 2 La are now 3.31 to 3.66 Å away), and lies 1.6 Å off the site, and one Bi atom has moved 0.9 Å away from the defect's site. At a charge of +3, it has 1 O at 1.24 Å, where O had 1 Bi at 2.09 Å and 3 La at 2.41 to 2.51 Å (of which 3 La are now 2.85 to 3.83 Å away and 1 Bi is now 2.33 Å away), and lies 1.8 Å off the site, and one Bi atom has moved 1.3 Å away from the defect's site.", "These energies put the crystal 96 meV per atom above its competing phases of other formulas, so it is taken as level with them, which narrows the chemical potentials' range or fixes them.", "At a charge of 0 the defect can capture an electron from the conduction-band bottom, which frees 2.43 eV. The energy that the atoms then give to phonons is too sensitive to the small forces that were left on the initial structure, so it isn't given, and nor is what follows from it. Any error in HSE06's gap passes into these energies. This capture is at the level (0/−1), 1.17 eV above the valence-band top and 2.43 eV below the conduction-band bottom. That isn't among the levels above, since the state at a charge of 0 misses being stable by 0.20 eV where it comes nearest. In that state, with one unpaired electron and 69% of the atoms' spin on one N, it has 1 Bi at 2.15 Å and 3 La at 2.45 to 2.60 Å, where O had 1 Bi at 2.09 Å and 3 La at 2.41 to 2.51 Å. The electron is taken from its band's edge, though by this method it first traps itself in this crystal, by 0.72 eV, which would lower the zero-phonon line by as much.", "Much of the conduction-band bottom lies on La, whose 4f levels r²SCAN misplaces, so the defect's levels are less sure than usual.", "The closed shell at a charge of +1 came out unstable beside a stable open one, from whose structure it wasn't started. So a lower form or spin of it may have been missed, and its energy and levels aren't settled.", "These numbers aren't settled, and are only for information. With the Fermi level at the valence-band top, the formation energy came out at 2.57 eV at a charge of +1.", "N₂ and O₂ are taken as no richer than at 1000 K and 1 bar, and all else is at 0 K. No growth is in equilibrium with so unstable a crystal. Its own atoms' chemical potentials are on average 0.10 eV higher than those that are used, and one element's may be many times that, which would shift the formation energies, but not the levels.", "By this method, the last hole at a charge of +3 is bound hardly more deeply, if at all, than one that traps itself in the perfect crystal, which gains 0.76 eV with its self-interaction avoided. So it may belong or pass to the host, and that charge may not be stable. Its structure at a charge of +1 isn't described here, and may differ by bonds that are broken or made. Only the nearest neighbours are listed, so longer bonds may be left out. In such a compound of Bi, HSE06's gap may be too wide as well as too narrow, and the levels' depths err with it. The edges' error also passes into the formation energies of charged states, and of those with a shallow or localised carrier.", "With two or more holes, this defect may have a lower structure than the search found, since the atoms around it can then bond or move in more ways than were tried. So the values that this is likeliest to change aren't given, and the others are for the structures that were found.", "The remaining notes are on the crystal's structure and ground state.", "The crystal's relaxation moved far from the starting structure.", "Without spin–orbit coupling, a wide gap in r²SCAN of an oxide of Bi is typically within about 10% of the measured edge of absorption."]}, "run_times": {"this_property": ["Our DFT code, r²SCAN single point (15 atoms, 36 k-points): 20 s on 4 vCPUs (Intel Xeon 6975P-C).", "Our DFT code, HSE06 single point with band energies (15 atoms, 36 k-points, bands at 3 k-points): 2.9 min on 16 vCPUs (AMD EPYC).", "Our DFT code, r²SCAN single point with band energies (15 atoms, 75 k-points, bands at 4 k-points): 68 s on 4 vCPUs (Intel Xeon Platinum 8124M).", "Our DFT code, r²SCAN DFPT Γ-point phonons, permittivity and Born charges with their ground state (15 atoms, 36 k-points, further k-points of its own for the field's response): 65 s on 16 vCPUs (AMD EPYC).", "pydefect, finite-size charge corrections, 24 runs: 2 to 3 s each on 4 vCPUs (AMD EPYC), summing to 59 s.", "Our DFT code, r²SCAN single point, 6 runs (60 atoms, 1 k-point): from 22 s (charged cell) to 98 s (spin-polarised) on 4 vCPUs (Intel Xeon), summing to 5.8 min.", "Its runs, timed or not, include those on the perfect crystal, and any on an element, but not those behind its hull of competing phases."]}}